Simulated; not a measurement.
{"formula": "C8H5FeNO2", "space_group": "P2_12_12_1", "property": "spin–orbit splittings at the band edges", "method": {"name": "r²SCAN with spin–orbit coupling", "program": "dft", "known_error": "In our tests on 11 semiconductors with no atom heavier than tellurium, r²SCAN's split-off energies were typically 5% under the measured ones (in Carrier and Wei, arXiv:cond-mat/0403409), while its gaps are usually too narrow, and its spin splittings have had only one test against measurement (Sakano et al., arXiv:1205.3005)."}, "notes": ["The bands, and so the gap, were made self-consistent with spin–orbit coupling, with no atom moved.", "Coordinates of k are in the reciprocal axes of the conventional cell.", "The remaining notes are on the crystal's structure and ground state.", "In a crystal of molecules, the gap in r²SCAN+rVV10 was typically 35 to 45% narrower than by G₀W₀ in our tests."], "structure": {"cell": {"a": 5.716, "b": 10.279, "c": 12.794}, "sites": [["N", "4a", 0.1978, 0.0483, 0.1727], ["H", "4a", 0.0275, 0.8949, 0.8394], ["H", "4a", 0.0271, 0.5542, 0.4928], ["H", "4a", 0.0373, 0.4835, 0.9178], ["H", "4a", 0.1366, 0.7449, 0.1818], ["H", "4a", 0.1681, 0.169, 0.4679], ["Fe", "4a", 0.0946, 0.4735, 0.1381], ["C", "4a", 0.007, 0.6326, 0.0434], ["C", "4a", 0.0859, 0.0177, 0.2448], ["C", "4a", 0.1004, 0.8502, 0.3984], ["C", "4a", 0.1191, 0.5347, 0.9819], ["C", "4a", 0.1237, 0.4002, 0.6102], ["C", "4a", 0.1538, 0.4862, 0.5231], ["C", "4a", 0.1682, 0.6731, 0.122], ["C", "4a", 0.2247, 0.6261, 0.7136], ["O", "4a", 0.0994, 0.6862, 0.764], ["O", "4a", 0.2298, 0.7707, 0.4228]], "relaxed_in": "r²SCAN+rVV10", "starting_structure": "a measured one from the Crystallography Open Database"}, "values": {"r²SCAN_gap_without_the_coupling_eV": 3.52, "r²SCAN_gap_with_the_coupling_eV": 3.52, "valence_top_at": "near k = (0.33, 0, 0)", "conduction_bottom_at": "Γ", "valence_spin_splitting_meV": 6, "conduction_spin_splitting_meV": 0, "conduction_spin_splitting_coefficient_α_eV_Å": "under 0.05"}, "ground_state": {"method": "r²SCAN+rVV10", "program": "dft", "energy_above_hull_meV_per_atom": 319, "magnetic_order": "none"}, "notes_on_the_results": {"notes": ["Without the coupling, neither edge is a threefold level that lies clear of the other bands, so no split-off energy is given.", "Spins at the valence edge: the band's two branches lie 6.0 meV apart. The edge lies 0.183 Å⁻¹ from the zone-boundary point k = (0.5, 0, 0), where time reversal makes them meet, and 9.4 meV higher than the band there. That is more than the splitting, so the edge has been moved by something else, and no linear coefficient describes it. Close to that point the band's branches part by 2αk, with α of 0.10 eV Å along [1 0 0] and next to nothing across it, which doesn't count as the edge's.", "Spins at the conduction edge: the band's two branches lie within 1 meV of each other. Near Γ they have no splitting that is linear in k, or one with a coefficient under 0.05 eV Å. The fit gives about 0.014, which is too small to be resolved here.", "The remaining notes are on the crystal's structure and ground state.", "Its volume ends 5% smaller than in the measured structure from which it began. The calculation leaves out thermal and zero-point expansion."]}, "run_times": {"this_property": ["r²SCAN single point, 2 runs (68 atoms): 8 s (16 k-points) and 57 s (60 k-points) on 16 vCPUs.", "r²SCAN single point with band energies, 2 runs (68 atoms, 16 k-points): 13 s (bands at 11 k-points) and 53 s (bands at 37 k-points) on 16 vCPUs.", "r²SCAN+SOC single point with band energies (68 atoms, 16 k-points, with a search for the band edges over many further k-points): 4.7 min on 16 vCPUs (Intel Xeon).", "Together these used 1.8 vCPU-hours."]}}